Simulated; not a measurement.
{"formula": "Sr2Zn5Ga", "space_group": "Cmcm", "property": "optical response and colour of a metal", "method": {"name": "r²SCAN", "program": "dft", "known_error": "In our tests on 21 metals, its reflectance near 633 nm missed the measured one by 4 percentage points in the median, but by 19 to 28 in copper, TiN and AuAl₂, and in an earlier test by 38 in VN."}, "notes": ["The spectrum is that of independent particles, without local fields or spin–orbit coupling. The free electrons' damping isn't calculated, but taken as 0.1 eV. The transitions between bands are smeared by 0.1 eV, and their lifetimes, which would smooth peaks and dips, are left out.", "A reflectance is a flat surface's at normal incidence, and the colour is that of its mirror reflection in daylight. They and ε are means over polarisations. The film is free-standing and has that mean ε, and the sunlight is AM1.5G. The sphere is far smaller than the wavelength, and a value for a range is a mean over photon energy.", "The lowest plasmon is taken as the first energy at which ε₁ rises through zero with an ε₂ under 2, or under 5 if that zero is sharp. The strongest peak of energy loss can lie far higher. Over 8 eV ε₁ often grazes zero, so the plasmon can be many eV wide, and another zero could have counted. Its energy hasn't been tested against measurement."], "structure": {"cell": {"a": 4.543, "b": 16.614, "c": 9.126}, "sites": [["Sr", "4a", 0, 0, 0], ["Sr", "4c", 0, 0.2063, 0.25], ["Zn", "4c", 0, 0.4049, 0.25], ["Zn", "8f", 0, 0.1821, 0.6097], ["Zn", "8f", 0, 0.3485, 0.5151], ["Ga", "4c", 0, 0.5628, 0.25]], "relaxed_in": "r²SCAN", "starting_structure": "a calculated one from the Alexandria database"}, "values": {"unscreened_plasma_energy_of_free_electrons_eV": 3.56, "least_unscreened_plasma_energy_over_polarisations_eV": 2.82, "polarisation_of_plasmon_and_onset": "along a", "lowest_plasmon_eV": 11.31, "interband_onset_eV": null, "reflectance_percent": {"450 nm": 53, "550 nm": 67, "633 nm": 66, "650 nm": 66}, "permittivity_at_633_nm": {"ε1": -9.4, "ε2": 17}, "interband_ε2": {"0.5 eV": 105, "0.75 eV": 62, "1 eV": 47, "1.25 eV": 28, "1.5 eV": 19, "2 eV": 17, "3 eV": 8.8, "5 eV": 3.8}, "plasmonic_quality_−ε1/ε2_at_633_nm": 0.55, "colour_CIELAB": {"L*": 85, "a*": -3, "b*": 10, "C*": 10}, "sunlight_absorbed_by_an_opaque_piece_percent": 32, "daylight_through_a_10_nm_film_percent": 29, "width_of_hyperbolic_range_eV": 0.0, "absorption_of_a_small_sphere_in_water_um2_per_um3": {"400 to 700 nm": 23, "700 to 1350 nm": 4.4}, "mean_interband_ε2_from_800_to_2500_nm": 48}, "ground_state": {"method": "r²SCAN", "program": "dft", "energy_above_hull_meV_per_atom": 44, "magnetic_order": "none"}, "notes_on_the_results": {"notes": ["The free electrons' plasma energy is 3.56 eV (4.0 along a, 2.8 along b and 3.7 along c). The plasmon is given for light polarised along a, where the crystal conducts best. With the transitions between bands, the lowest plasmon lies at 11.31 eV, where that polarisation's ε₁ rises through zero and ε₂, with the free electrons' part, is 0.55.", "For light polarised along a, the ε₂ of the transitions between bands is already over 1 at 0.3 eV, the lowest energy that is looked at, so no onset is given. A clear window, in which it stays under 1 just above the plasmon, is looked for only where the plasmon lies under 5 eV.", "At 633 nm, by axis, ε is −7.6 + 21i along a, −8.3 + 21i along b and −12 + 9.3i along c. Depending on the polarisation, it reflects 62% along a, 63% along b and 74% along c, a contrast of 11 points by the unrounded values.", "The absorption of a small sphere of it in water has no strong, clear peak between 0.5 and 5 eV, but rises to 135 μm² per μm³ by 5 eV. The sphere's plasmon needs ε₁ near −3.5 and a small ε₂."]}, "run_times": {"this_property": ["r²SCAN single point with independent-particle optics (16 atoms, 192 k-points, 96-point k-mesh for the optics, 214 bands, k·p interpolation between the k-points): 57 s on 16 vCPUs (AMD EPYC)."]}}